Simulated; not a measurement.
{"pair": "Na–S", "atomic_numbers": [11, 16], "series": ["Short-range repulsion between Na and another atom", "Short-range repulsion between S and another atom"], "about": "The energy of two neutral atoms as they're pushed together, over that of the separate atoms in the same method. It sets how an ion scatters and slows in plasma etching, sputtering and implantation. Each value is that of the lowest electronic state found with the nuclei at rest. A real collision can be too fast to stay in that state, and can eject electrons, and in a solid the neighbours change the last few eV.", "method": "All-electron calculations in PySCF, spin-unrestricted, with scalar relativity (spin-free X2C), Gaussian nuclei, density fitting and no spin–orbit coupling. The basis is Dyall's uncontracted all-electron triple-zeta one, to which we added even-tempered diffuse functions, and d and f functions in its gaps. It has no counterpoise correction. Of the functionals, r²SCAN is the main one, and only ωB97M-V has a term for dispersion.", "search": "At each distance r²SCAN searched the spins and the numbers of filled σ, π, δ and φ orbitals, in the like double-zeta basis, with real orbitals and the symmetry C2v. It moved one electron at a time, tried the neighbouring distances' configurations and orbitals, and tried opposite spins on the two atoms. The other methods ranked up to twelve of its configurations within 2 eV of its lowest, in that basis. Its own lowest few and each of theirs were then run in the triple-zeta basis, where each method gives its lowest. They all start from r²SCAN's orbitals, so they can miss a state that it puts higher or lacks, as where Hartree–Fock would part the two spins further, or slide into another of the same symmetry. No solution's stability was tested, so one may be a saddle point, and too high. For each free atom, up to eight within 2 eV were run in every method. A d-block atom was also run from every high-spin filling of its s and d orbitals, and of their hybrids. Under about 100 eV, Hartree–Fock then made a like search of its own for the pair, and gives the lower of its two results. MP2 and CCSD(T) weren't run on that search's states.", "correlated_methods": "CCSD(T) is unrestricted MP2 in the triple-zeta basis, plus the difference between CCSD(T) and MP2 in the double-zeta one, without its highest empty orbitals. For the pair it's the lowest over the configurations that are lowest in r²SCAN, ωB97M-V or MP2. A run with an amplitude over 0.6 has broken down, and isn't counted, for the pair or for an atom. CCSD(T) also needs the same Hartree–Fock determinant in both bases. So under 100 eV it isn't given where a jump in the difference between their MP2 correlation energies suggests otherwise, as at about 0.2% of points. MP2 and CCSD(T) correlate all 27 electrons.", "formulas": "ZBL, Kr–C and Molière aren't calculations of this pair. They're the general screened Coulomb formulas that simulators of sputtering and implantation use, with the last two on Firsov's screening length, as in SDTrimSP's manual (Mutzke et al., report IPP 2019-02).", "numerical_checks": "A sample of 89 pairs was searched again, about twice as widely. Atoms with open d shells are the hardest to search, and there is one such atom in 39 of those pairs, and two in 14. Of the sample's 1845 distances, the second search was over 0.05 eV lower at 5 (at worst by 0.08 eV, for Mg–La at 2.2 Å, or 4% of its energy of 2.11 eV), and the first at 4 (at worst by 0.12 eV, for Br–Zr at 2 Å, or 7.1% of its energy of -1.67 eV). At 24 test geometries of 12 pairs, a much finer grid, exact integrals on the same density, and dropping fewer nearly dependent functions each moved r²SCAN's repulsion by at most 0.004 eV, and at most 0.7%.", "lab_check": "This sort of pair hasn't been checked against measurements, which we have only for pairs of noble gases. Pairs of noble gases missed our check against 26 curves of 14 pairs, which were fitted to the scattering of fast beams between 1954 and 1974, and mostly come from one review (Leonas, Sov. Phys. Usp. 15, 266 (1973)). At the middles of those curves, from 0.4 to 78 eV, r²SCAN's closest approach is off by a mean 5.4% (the mark was 5%, the signed mean is +3.7% and the worst 13%), CCSD(T)'s by 5.4% and the ZBL formula's by 9.7%. In its changes between pairs, of a mean 0.61 Å, r²SCAN is off by 21% (the mark was a third), with the right sign in 219 of the 222 over 0.1 Å.", "free_atoms_in_r²SCAN": {"Na": {"spin": 1, "highest_filled_level_eV": -3.11}, "S": {"spin": 2, "highest_filled_level_eV": -6.39}}, "energies_eV": [{"distance_Å": 0.125, "r²SCAN": 9074.0, "LDA": 9060.5, "PBE0": 9073.1, "ωB97M-V": 9076.4, "Hartree–Fock": 9086.5, "MP2": 9076.0, "CCSD(T)": 9077.7, "ZBL": 8635.1, "Kr–C": 8978.9, "Molière": 8589.4}, {"distance_Å": 0.15, "r²SCAN": 6689.1, "LDA": 6676.1, "PBE0": 6688.3, "ωB97M-V": 6691.4, "Hartree–Fock": 6700.7, "MP2": 6691.9, "CCSD(T)": 6692.9, "ZBL": 6299.4, "Kr–C": 6579.2, "Molière": 6302.8}, {"distance_Å": 0.2, "r²SCAN": 3939.0, "LDA": 3928.2, "PBE0": 3938.1, "ωB97M-V": 3940.7, "Hartree–Fock": 3947.8, "MP2": 3941.0, "CCSD(T)": 3941.7, "ZBL": 3681.3, "Kr–C": 3896.5, "Molière": 3748.1}, {"distance_Å": 0.25, "r²SCAN": 2477.6, "LDA": 2468.6, "PBE0": 2476.6, "ωB97M-V": 2478.8, "Hartree–Fock": 2483.9, "MP2": 2478.6, "CCSD(T)": 2478.9, "ZBL": 2333.2, "Kr–C": 2513.2, "Molière": 2439.9}, {"distance_Å": 0.3, "r²SCAN": 1648.2, "LDA": 1640.3, "PBE0": 1647.2, "ωB97M-V": 1648.9, "Hartree–Fock": 1653.0, "MP2": 1648.6, "CCSD(T)": 1649.0, "ZBL": 1560.8, "Kr–C": 1713.2, "Molière": 1690.1}, {"distance_Å": 0.35, "r²SCAN": 1155.6, "LDA": 1148.9, "PBE0": 1154.7, "ωB97M-V": 1156.4, "Hartree–Fock": 1159.5, "MP2": 1156.0, "CCSD(T)": 1156.3, "ZBL": 1086.3, "Kr–C": 1214.2, "Molière": 1224.8}, {"distance_Å": 0.4, "r²SCAN": 849.9, "LDA": 843.7, "PBE0": 849.1, "ωB97M-V": 850.5, "Hartree–Fock": 853.6, "MP2": 850.4, "CCSD(T)": 850.6, "ZBL": 779.8, "Kr–C": 885.8, "Molière": 917.9}, {"distance_Å": 0.45, "r²SCAN": 651.8, "LDA": 645.6, "PBE0": 650.9, "ωB97M-V": 651.8, "Hartree–Fock": 656.3, "MP2": 652.1, "CCSD(T)": 652.3, "ZBL": 573.9, "Kr–C": 661.1, "Molière": 705.6}, {"distance_Å": 0.5, "r²SCAN": 502.6, "LDA": 497.5, "PBE0": 502.2, "ωB97M-V": 502.7, "Hartree–Fock": 507.7, "MP2": 503.3, "CCSD(T)": 503.4, "ZBL": 431.2, "Kr–C": 502.5, "Molière": 553.1}, {"distance_Å": 0.6, "r²SCAN": 283.5, "LDA": 280.2, "PBE0": 283.2, "ωB97M-V": 283.5, "Hartree–Fock": 286.0, "MP2": 283.5, "CCSD(T)": 283.5, "ZBL": 255.7, "Kr–C": 303.5, "Molière": 354.6}, {"distance_Å": 0.7, "r²SCAN": 163.9, "LDA": 161.4, "PBE0": 163.8, "ωB97M-V": 164.0, "Hartree–Fock": 165.8, "MP2": 163.8, "CCSD(T)": 163.8, "ZBL": 159.6, "Kr–C": 192.1, "Molière": 236.3}, {"distance_Å": 0.8, "r²SCAN": 99.16, "LDA": 97.13, "PBE0": 99.18, "ωB97M-V": 99.26, "Hartree–Fock": 101.0, "MP2": 99.2, "CCSD(T)": 99.19, "ZBL": 103.5, "Kr–C": 126.0, "Molière": 161.6}, {"distance_Å": 0.9, "r²SCAN": 62.79, "LDA": 61.03, "PBE0": 62.84, "ωB97M-V": 62.86, "Hartree–Fock": 64.61, "MP2": 62.89, "CCSD(T)": 62.9, "ZBL": 69.08, "Kr–C": 85.13, "Molière": 112.6}, {"distance_Å": 1.0, "r²SCAN": 41.42, "LDA": 39.82, "PBE0": 41.46, "ωB97M-V": 41.43, "Hartree–Fock": 43.23, "MP2": 41.56, "CCSD(T)": 41.57, "ZBL": 47.22, "Kr–C": 58.87, "Molière": 79.49}, {"distance_Å": 1.1, "r²SCAN": 28.26, "LDA": 26.81, "PBE0": 28.3, "ωB97M-V": 28.23, "Hartree–Fock": 30.11, "MP2": 28.43, "CCSD(T)": 28.45, "ZBL": 32.9, "Kr–C": 41.49, "Molière": 56.74}, {"distance_Å": 1.2, "r²SCAN": 19.71, "LDA": 18.39, "PBE0": 19.74, "ωB97M-V": 19.66, "Hartree–Fock": 21.6, "MP2": 19.89, "CCSD(T)": 19.93, "ZBL": 23.31, "Kr–C": 29.69, "Molière": 40.85}, {"distance_Å": 1.3, "r²SCAN": 13.76, "LDA": 12.58, "PBE0": 13.79, "ωB97M-V": 13.69, "Hartree–Fock": 15.65, "MP2": 13.96, "CCSD(T)": 14.0, "ZBL": 16.75, "Kr–C": 21.52, "Molière": 29.62}, {"distance_Å": 1.4, "r²SCAN": 9.35, "LDA": 8.3, "PBE0": 9.37, "ωB97M-V": 9.245, "Hartree–Fock": 11.13, "MP2": 9.54, "CCSD(T)": 9.573, "ZBL": 12.2, "Kr–C": 15.76, "Molière": 21.6}, {"distance_Å": 1.5, "r²SCAN": 5.97, "LDA": 5.069, "PBE0": 6.002, "ωB97M-V": 5.862, "Hartree–Fock": 7.622, "MP2": 6.143, "CCSD(T)": 6.176, "ZBL": 8.984, "Kr–C": 11.64, "Molière": 15.84}, {"distance_Å": 1.6, "r²SCAN": 3.412, "LDA": 2.656, "PBE0": 3.472, "ωB97M-V": 3.327, "Hartree–Fock": 4.958, "MP2": 3.579, "CCSD(T)": 3.611, "ZBL": 6.691, "Kr–C": 8.655, "Molière": 11.66}, {"distance_Å": 1.8, "r²SCAN": 0.198, "LDA": -0.334, "PBE0": 0.309, "ωB97M-V": 0.16, "Hartree–Fock": 1.587, "MP2": 0.37, "CCSD(T)": 0.395, "ZBL": 3.824, "Kr–C": 4.868, "Molière": 6.399}, {"distance_Å": 2.0, "r²SCAN": -1.396, "LDA": -1.889, "PBE0": -1.326, "ωB97M-V": -1.477, "Hartree–Fock": -0.097, "MP2": -1.27, "CCSD(T)": -1.246, "ZBL": 2.265, "Kr–C": 2.784, "Molière": 3.554}, {"distance_Å": 2.2, "r²SCAN": -2.318, "LDA": -2.701, "PBE0": -2.22, "ωB97M-V": -2.37, "Hartree–Fock": -1.089, "MP2": -2.163, "CCSD(T)": -2.14, "ZBL": 1.383, "Kr–C": 1.613, "Molière": 1.994}], "closest_approach": {"about": "The turning point of a head-on collision with that energy in the centre-of-mass frame, by interpolating each method's energies.", "values": [{"energy_eV": 1, "distance_Å": {"r²SCAN": 1.735, "LDA": 1.694, "PBE0": 1.743, "ωB97M-V": 1.733, "Hartree–Fock": 1.857, "MP2": 1.748, "CCSD(T)": 1.75, "ZBL": 2.338, "Kr–C": 2.378, "Molière": 2.443}, "formulas'_errors_in_%_of_r²SCAN's_distance": {"ZBL": 34.7, "Kr–C": 37.0, "Molière": 40.8}, "of_the_methods_but_Hartree–Fock": {"spread_in_%_of_r²SCAN's_distance": 3.2, "against_ZBL": "all stop the atoms closer together"}}, {"energy_eV": 3, "distance_Å": {"r²SCAN": 1.62, "LDA": 1.583, "PBE0": 1.623, "ωB97M-V": 1.616, "Hartree–Fock": 1.699, "MP2": 1.628, "CCSD(T)": 1.629, "ZBL": 1.891, "Kr–C": 1.973, "Molière": 2.058}, "formulas'_errors_in_%_of_r²SCAN's_distance": {"ZBL": 16.8, "Kr–C": 21.8, "Molière": 27.1}, "of_the_methods_but_Hartree–Fock": {"spread_in_%_of_r²SCAN's_distance": 2.8, "against_ZBL": "all stop the atoms closer together"}}, {"energy_eV": 10, "distance_Å": {"r²SCAN": 1.383, "LDA": 1.357, "PBE0": 1.384, "ωB97M-V": 1.381, "Hartree–Fock": 1.429, "MP2": 1.388, "CCSD(T)": 1.389, "ZBL": 1.465, "Kr–C": 1.551, "Molière": 1.651}, "formulas'_errors_in_%_of_r²SCAN's_distance": {"ZBL": 5.9, "Kr–C": 12.1, "Molière": 19.3}, "of_the_methods_but_Hartree–Fock": {"spread_in_%_of_r²SCAN's_distance": 2.3, "against_ZBL": "all stop the atoms closer together"}}, {"energy_eV": 30, "distance_Å": {"r²SCAN": 1.084, "LDA": 1.071, "PBE0": 1.084, "ωB97M-V": 1.084, "Hartree–Fock": 1.101, "MP2": 1.085, "CCSD(T)": 1.086, "ZBL": 1.126, "Kr–C": 1.197, "Molière": 1.296}, "formulas'_errors_in_%_of_r²SCAN's_distance": {"ZBL": 3.9, "Kr–C": 10.4, "Molière": 19.6}, "of_the_methods_but_Hartree–Fock": {"spread_in_%_of_r²SCAN's_distance": 1.3, "against_ZBL": "all stop the atoms closer together"}}, {"energy_eV": 100, "distance_Å": {"r²SCAN": 0.798, "LDA": 0.794, "PBE0": 0.798, "ωB97M-V": 0.798, "Hartree–Fock": 0.802, "MP2": 0.798, "CCSD(T)": 0.798, "ZBL": 0.808, "Kr–C": 0.858, "Molière": 0.934}, "formulas'_errors_in_%_of_r²SCAN's_distance": {"ZBL": 1.2, "Kr–C": 7.5, "Molière": 17.0}, "of_the_methods_but_Hartree–Fock": {"spread_in_%_of_r²SCAN's_distance": 0.6, "against_ZBL": "all stop the atoms closer together"}}, {"energy_eV": 300, "distance_Å": {"r²SCAN": 0.59, "LDA": 0.588, "PBE0": 0.59, "ωB97M-V": 0.59, "Hartree–Fock": 0.591, "MP2": 0.59, "CCSD(T)": 0.59, "ZBL": 0.568, "Kr–C": 0.602, "Molière": 0.64}, "formulas'_errors_in_%_of_r²SCAN's_distance": {"ZBL": -3.7, "Kr–C": 2.1, "Molière": 8.5}, "of_the_methods_but_Hartree–Fock": {"spread_in_%_of_r²SCAN's_distance": 0.4, "against_ZBL": "all stop the atoms farther apart"}}, {"energy_eV": 1000, "distance_Å": {"r²SCAN": 0.3726, "LDA": 0.3716, "PBE0": 0.3725, "ωB97M-V": 0.3728, "Hartree–Fock": 0.3732, "MP2": 0.3727, "CCSD(T)": 0.3728, "ZBL": 0.3621, "Kr–C": 0.3803, "Molière": 0.3846}, "formulas'_errors_in_%_of_r²SCAN's_distance": {"ZBL": -2.8, "Kr–C": 2.1, "Molière": 3.2}, "of_the_methods_but_Hartree–Fock": {"spread_in_%_of_r²SCAN's_distance": 0.3, "against_ZBL": "all stop the atoms farther apart"}}, {"energy_eV": 3000, "distance_Å": {"r²SCAN": 0.2286, "LDA": 0.2282, "PBE0": 0.2285, "ωB97M-V": 0.2286, "Hartree–Fock": 0.2288, "MP2": 0.2286, "CCSD(T)": 0.2286, "ZBL": 0.2216, "Kr–C": 0.2289, "Molière": 0.2249}, "formulas'_errors_in_%_of_r²SCAN's_distance": {"ZBL": -3.1, "Kr–C": 0.1, "Molière": -1.6}, "of_the_methods_but_Hartree–Fock": {"spread_in_%_of_r²SCAN's_distance": 0.2, "against_ZBL": "all stop the atoms farther apart"}}]}, "momentum_transfer_cross_section": {"about": "The classical scattering integral of 1 − cos θ over the impact area, at that energy in the centre-of-mass frame, by our own quadrature. A calculated curve counts only where it's positive, so the pair's attraction is left out. The nuclear stopping is the energy that the moving atom loses to one at rest, integrated over the impact area, and so is that area times half its loss in a head-on collision. It's for the elements' mean masses, and leaves out electronic stopping.", "values": [{"energy_eV": 100, "area_Å²": {"r²SCAN": 2.45, "LDA": 2.41, "PBE0": 2.45, "ωB97M-V": 2.45, "Hartree–Fock": 2.48, "MP2": 2.45, "CCSD(T)": 2.45, "ZBL": 2.55, "Kr–C": 2.88, "Molière": 3.42}, "formulas'_errors_in_%_of_r²SCAN's_area": {"ZBL": 4.0, "Kr–C": 17.6, "Molière": 39.6}, "nuclear_stopping": {"Na on S": {"energy_in_the_laboratory_eV": 172, "eV_Å²": {"r²SCAN": 205.0, "ZBL": 213.0}}, "S on Na": {"energy_in_the_laboratory_eV": 239, "eV_Å²": {"r²SCAN": 285.0, "ZBL": 297.0}}}}, {"energy_eV": 300, "area_Å²": {"r²SCAN": 1.36, "LDA": 1.35, "PBE0": 1.36, "ωB97M-V": 1.36, "Hartree–Fock": 1.36, "MP2": 1.36, "CCSD(T)": 1.36, "ZBL": 1.32, "Kr–C": 1.48, "Molière": 1.72}, "formulas'_errors_in_%_of_r²SCAN's_area": {"ZBL": -3.0, "Kr–C": 9.3, "Molière": 27.1}, "nuclear_stopping": {"Na on S": {"energy_in_the_laboratory_eV": 515, "eV_Å²": {"r²SCAN": 340.0, "ZBL": 330.0}}, "S on Na": {"energy_in_the_laboratory_eV": 718, "eV_Å²": {"r²SCAN": 474.0, "ZBL": 460.0}}}}, {"energy_eV": 1000, "area_Å²": {"r²SCAN": 0.621, "LDA": 0.617, "PBE0": 0.621, "ωB97M-V": 0.622, "Hartree–Fock": 0.624, "MP2": 0.622, "CCSD(T)": 0.622, "ZBL": 0.567, "Kr–C": 0.633, "Molière": 0.68}, "formulas'_errors_in_%_of_r²SCAN's_area": {"ZBL": -8.7, "Kr–C": 1.8, "Molière": 9.4}, "nuclear_stopping": {"Na on S": {"energy_in_the_laboratory_eV": 1717, "eV_Å²": {"r²SCAN": 519.0, "ZBL": 474.0}}, "S on Na": {"energy_in_the_laboratory_eV": 2395, "eV_Å²": {"r²SCAN": 724.0, "ZBL": 661.0}}}}, {"energy_eV": 3000, "area_Å²": {"r²SCAN": 0.245, "LDA": 0.244, "PBE0": 0.245, "ωB97M-V": 0.245, "Hartree–Fock": 0.246, "MP2": 0.245, "CCSD(T)": 0.245, "ZBL": 0.231, "Kr–C": 0.251, "Molière": 0.25}, "formulas'_errors_in_%_of_r²SCAN's_area": {"ZBL": -5.9, "Kr–C": 2.3, "Molière": 1.8}, "nuclear_stopping": {"Na on S": {"energy_in_the_laboratory_eV": 5151, "eV_Å²": {"r²SCAN": 615.0, "ZBL": 578.0}}, "S on Na": {"energy_in_the_laboratory_eV": 7184, "eV_Å²": {"r²SCAN": 857.0, "ZBL": 806.0}}}}]}, "electronic_states": {"about": "In r²SCAN. The screening is the energy as a share of the bare nuclei's repulsion. The spin is the excess of electrons with one spin over those with the other, or 2S. Where S² is well over S(S + 1), the determinant mixes several spin states, and its spin needn't be the true ground state's. Other methods' spins are given where their lowest configuration's differs. A dipole is positive if the second atom's end is. The next configuration's energy is over the lowest's, and is given only where one that was run lies within 1 eV. It has to differ in its numbers of σ, π, δ or φ electrons, or of doubly filled orbitals.", "values": [{"distance_Å": 0.125, "screening": 0.448, "electrons": "13 σ, 12 π, 2 δ", "spin": 3, "S²": 3.75, "highest_filled_level_eV": -1.98, "dipole_D": 2.27, "spin_in_other_methods": {"Hartree–Fock": 1}, "next_configuration_eV": 0.86, "starts_tried": 13}, {"distance_Å": 0.15, "screening": 0.396, "electrons": "13 σ, 12 π, 2 δ", "spin": 3, "S²": 3.75, "highest_filled_level_eV": -1.84, "dipole_D": 1.84, "spin_in_other_methods": {"ωB97M-V": 1, "Hartree–Fock": 1, "MP2": 1, "CCSD(T)": 1}, "next_configuration_eV": 0.22, "starts_tried": 13}, {"distance_Å": 0.2, "screening": 0.311, "electrons": "14 σ, 12 π, 1 δ", "spin": 1, "S²": 0.75, "highest_filled_level_eV": -4.14, "dipole_D": 3.73, "spin_in_other_methods": {"LDA": 3}, "next_configuration_eV": 0.04, "starts_tried": 11}, {"distance_Å": 0.25, "screening": 0.244, "electrons": "13 σ, 12 π, 2 δ", "spin": 3, "S²": 3.76, "highest_filled_level_eV": -2.75, "dipole_D": 1.14, "spin_in_other_methods": {"ωB97M-V": 1, "Hartree–Fock": 1, "MP2": 1, "CCSD(T)": 1}, "next_configuration_eV": 0.17, "starts_tried": 13}, {"distance_Å": 0.3, "screening": 0.195, "electrons": "13 σ, 12 π, 2 δ", "spin": 3, "S²": 3.76, "highest_filled_level_eV": -3.11, "dipole_D": 1.16, "next_configuration_eV": 0.38, "starts_tried": 18}, {"distance_Å": 0.35, "screening": 0.16, "electrons": "14 σ, 12 π, 1 δ", "spin": 3, "S²": 3.75, "highest_filled_level_eV": -4.12, "dipole_D": -0.64, "next_configuration_eV": 0.61, "starts_tried": 18}, {"distance_Å": 0.4, "screening": 0.134, "electrons": "14 σ, 12 π, 1 δ", "spin": 3, "S²": 3.75, "highest_filled_level_eV": -4.5, "dipole_D": -0.42, "starts_tried": 15}, {"distance_Å": 0.45, "screening": 0.116, "electrons": "15 σ, 12 π", "spin": 1, "S²": 0.76, "highest_filled_level_eV": -5.17, "dipole_D": -0.9, "spin_in_other_methods": {"Hartree–Fock": 3}, "next_configuration_eV": 0.43, "starts_tried": 11}, {"distance_Å": 0.5, "screening": 0.0992, "electrons": "15 σ, 12 π", "spin": 1, "S²": 0.77, "highest_filled_level_eV": -5.03, "dipole_D": -1.18, "starts_tried": 7}, {"distance_Å": 0.6, "screening": 0.0671, "electrons": "15 σ, 12 π", "spin": 1, "S²": 0.76, "highest_filled_level_eV": -5.07, "dipole_D": -1.76, "starts_tried": 6}, {"distance_Å": 0.7, "screening": 0.0453, "electrons": "15 σ, 12 π", "spin": 1, "S²": 0.76, "highest_filled_level_eV": -5.15, "dipole_D": -2.2, "starts_tried": 6}, {"distance_Å": 0.8, "screening": 0.0313, "electrons": "15 σ, 12 π", "spin": 1, "S²": 0.76, "highest_filled_level_eV": -4.99, "dipole_D": -2.35, "starts_tried": 6}, {"distance_Å": 0.9, "screening": 0.0223, "electrons": "15 σ, 12 π", "spin": 1, "S²": 0.76, "highest_filled_level_eV": -4.76, "dipole_D": -2.32, "starts_tried": 6}, {"distance_Å": 1.0, "screening": 0.0163, "electrons": "15 σ, 12 π", "spin": 1, "S²": 0.76, "highest_filled_level_eV": -4.55, "dipole_D": -2.29, "starts_tried": 5}, {"distance_Å": 1.1, "screening": 0.0123, "electrons": "15 σ, 12 π", "spin": 1, "S²": 0.76, "highest_filled_level_eV": -4.42, "dipole_D": -2.46, "starts_tried": 5}, {"distance_Å": 1.2, "screening": 0.00933, "electrons": "15 σ, 12 π", "spin": 1, "S²": 0.76, "highest_filled_level_eV": -4.37, "dipole_D": -2.97, "starts_tried": 5}, {"distance_Å": 1.3, "screening": 0.00706, "electrons": "15 σ, 12 π", "spin": 1, "S²": 0.76, "highest_filled_level_eV": -4.43, "dipole_D": -3.84, "starts_tried": 6}, {"distance_Å": 1.4, "screening": 0.00517, "electrons": "15 σ, 12 π", "spin": 1, "S²": 0.75, "highest_filled_level_eV": -4.61, "dipole_D": -4.84, "starts_tried": 6}, {"distance_Å": 1.5, "screening": 0.00353, "electrons": "15 σ, 12 π", "spin": 1, "S²": 0.76, "highest_filled_level_eV": -4.98, "dipole_D": -5.54, "starts_tried": 6}, {"distance_Å": 1.6, "screening": 0.00215, "electrons": "15 σ, 12 π", "spin": 1, "S²": 0.76, "highest_filled_level_eV": -5.18, "dipole_D": -5.91, "starts_tried": 6}, {"distance_Å": 1.8, "screening": 0.00014, "electrons": "15 σ, 12 π", "spin": 1, "S²": 0.76, "highest_filled_level_eV": -4.9, "dipole_D": -6.45, "next_configuration_eV": 0.47, "starts_tried": 6}, {"distance_Å": 2.0, "screening": -0.0011, "electrons": "16 σ, 11 π", "spin": 1, "S²": 0.76, "highest_filled_level_eV": -4.72, "dipole_D": -6.96, "next_configuration_eV": 0.05, "starts_tried": 10}, {"distance_Å": 2.2, "screening": -0.00201, "electrons": "16 σ, 11 π", "spin": 1, "S²": 0.76, "highest_filled_level_eV": -4.47, "dipole_D": -7.57, "next_configuration_eV": 0.34, "starts_tried": 10}]}, "convergence_with_the_basis": [{"distance_Å": 0.25, "r²SCAN_eV": {"double_zeta": 2494.6, "triple_zeta": 2477.6, "quadruple_zeta": 2476.6}, "triple_over_quadruple_in_%": 0.0}, {"distance_Å": 0.6, "r²SCAN_eV": {"double_zeta": 285.2, "triple_zeta": 283.5, "quadruple_zeta": 283.4}, "triple_over_quadruple_in_%": 0.0}, {"distance_Å": 1.1, "r²SCAN_eV": {"double_zeta": 28.62, "triple_zeta": 28.26, "quadruple_zeta": 28.23}, "triple_over_quadruple_in_%": 0.1}, {"distance_Å": 1.6, "r²SCAN_eV": {"double_zeta": 3.45, "triple_zeta": 3.412, "quadruple_zeta": 3.409}, "triple_over_quadruple_in_%": 0.1}], "against_VASP": {"about": "How close VASP's PAW files can come. These are other runs than those above: r²SCAN without spin and with Fermi smearing of 0.3 eV, for the pair and its atoms, so that both codes treat spin and occupations alike. The values are free energies. VASP had its PBE-made files, a cubic box of 11 Å and the stated cutoff. Its error is against PySCF with all electrons, and includes those of its frozen cores, its overlapping spheres, its cutoff and its box, and that of PySCF's basis. The box's reached 3.5% in tests with Cs, at 3 eV. VASP's error is given as a percentage only where the all-electron repulsion is over 3 eV. A null is a run that didn't converge or finish, as VASP's may not where its spheres overlap far.", "values": [{"distance_Å": 0.6, "all_electrons_eV": 283.3, "VASP_eV": {"Na and S at 400 eV": 68.07, "Na_pv and S at 400 eV": 186.9, "Na_sv_GW and S_h at 900 eV": 233.7}, "error_in_%": {"Na and S at 400 eV": -76.0, "Na_pv and S at 400 eV": -34.0, "Na_sv_GW and S_h at 900 eV": -17.5}}, {"distance_Å": 0.7, "all_electrons_eV": 163.6, "VASP_eV": {"Na and S at 400 eV": 53.89, "Na_pv and S at 400 eV": 113.2, "Na_sv_GW and S_h at 900 eV": 140.7}, "error_in_%": {"Na and S at 400 eV": -67.1, "Na_pv and S at 400 eV": -30.8, "Na_sv_GW and S_h at 900 eV": -14.0}}, {"distance_Å": 0.8, "all_electrons_eV": 98.91, "VASP_eV": {"Na and S at 400 eV": 44.98, "Na_pv and S at 400 eV": 71.82, "Na_sv_GW and S_h at 900 eV": 88.16}, "error_in_%": {"Na and S at 400 eV": -54.5, "Na_pv and S at 400 eV": -27.4, "Na_sv_GW and S_h at 900 eV": -10.9}}, {"distance_Å": 0.9, "all_electrons_eV": 62.53, "VASP_eV": {"Na and S at 400 eV": 38.08, "Na_pv and S at 400 eV": 48.21, "Na_sv_GW and S_h at 900 eV": 57.76}, "error_in_%": {"Na and S at 400 eV": -39.1, "Na_pv and S at 400 eV": -22.9, "Na_sv_GW and S_h at 900 eV": -7.6}}, {"distance_Å": 1.0, "all_electrons_eV": 41.13, "VASP_eV": {"Na and S at 400 eV": 31.49, "Na_pv and S at 400 eV": 34.18, "Na_sv_GW and S_h at 900 eV": 39.48}, "error_in_%": {"Na and S at 400 eV": -23.4, "Na_pv and S at 400 eV": -16.9, "Na_sv_GW and S_h at 900 eV": -4.0}}, {"distance_Å": 1.1, "all_electrons_eV": 27.96, "VASP_eV": {"Na and S at 400 eV": 25.11, "Na_pv and S at 400 eV": 25.1, "Na_sv_GW and S_h at 900 eV": 27.8}, "error_in_%": {"Na and S at 400 eV": -10.2, "Na_pv and S at 400 eV": -10.2, "Na_sv_GW and S_h at 900 eV": -0.6}}, {"distance_Å": 1.2, "all_electrons_eV": 19.41, "VASP_eV": {"Na and S at 400 eV": 19.25, "Na_pv and S at 400 eV": 18.55, "Na_sv_GW and S_h at 900 eV": 19.76}, "error_in_%": {"Na and S at 400 eV": -0.8, "Na_pv and S at 400 eV": -4.4, "Na_sv_GW and S_h at 900 eV": 1.8}}, {"distance_Å": 1.3, "all_electrons_eV": 13.48, "VASP_eV": {"Na and S at 400 eV": 14.09, "Na_pv and S at 400 eV": 13.39, "Na_sv_GW and S_h at 900 eV": 13.87}, "error_in_%": {"Na and S at 400 eV": 4.5, "Na_pv and S at 400 eV": -0.7, "Na_sv_GW and S_h at 900 eV": 2.9}}, {"distance_Å": 1.4, "all_electrons_eV": 9.108, "VASP_eV": {"Na and S at 400 eV": 9.726, "Na_pv and S at 400 eV": 9.2, "Na_sv_GW and S_h at 900 eV": 9.42}, "error_in_%": {"Na and S at 400 eV": 6.8, "Na_pv and S at 400 eV": 1.0, "Na_sv_GW and S_h at 900 eV": 3.4}}, {"distance_Å": 1.5, "all_electrons_eV": 5.785, "VASP_eV": {"Na and S at 400 eV": 6.229, "Na_pv and S at 400 eV": 5.867, "Na_sv_GW and S_h at 900 eV": 6.038}, "error_in_%": {"Na and S at 400 eV": 7.7, "Na_pv and S at 400 eV": 1.4, "Na_sv_GW and S_h at 900 eV": 4.4}}, {"distance_Å": 1.6, "all_electrons_eV": 3.253, "VASP_eV": {"Na and S at 400 eV": 3.533, "Na_pv and S at 400 eV": 3.3, "Na_sv_GW and S_h at 900 eV": 3.481}, "error_in_%": {"Na and S at 400 eV": 8.6, "Na_pv and S at 400 eV": 1.4, "Na_sv_GW and S_h at 900 eV": 7.0}}, {"distance_Å": 1.8, "all_electrons_eV": -0.137, "VASP_eV": {"Na and S at 400 eV": -0.061, "Na_pv and S at 400 eV": -0.098, "Na_sv_GW and S_h at 900 eV": 0.053}}]}, "run_times": ["a free atom's levels in PySCF, in r²SCAN and then Hartree–Fock, to choose its frozen core, 2 runs (1 atoms): 3 s each on 16 vCPUs (AMD EPYC).", "all-electron runs of a free atom in PySCF: a search of its configurations in r²SCAN, and then LDA, PBE0, ωB97M-V, Hartree–Fock, MP2 and CCSD(T), 2 runs (1 atoms): 11 to 21 s each on 16 vCPUs (AMD EPYC).", "all-electron runs of the pair at each distance in PySCF: a search of its configurations in r²SCAN, and then LDA, PBE0, ωB97M-V, Hartree–Fock, MP2 and CCSD(T) (2 atoms): 1,539 s on 16 vCPUs (AMD EPYC).", "a search of the pair's configurations, in all-electron Hartree–Fock in PySCF (2 atoms): 37 s on 16 vCPUs (AMD EPYC).", "all-electron r²SCAN single points without spin in PySCF, of the pair and its atoms (2 atoms): 29 s on 16 vCPUs (AMD EPYC)."]}